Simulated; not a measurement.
{"formula": "BaSrSiO4", "space_group": "P2_1/m", "property": "Bader charges", "method": {"name": "r²SCAN, with Bader's analysis of the density", "program": "our DFT code", "known_error": "In our tests on over 100 crystals, our DFT code's and VASP's mean charges of an element differed by 0.01 e in the median, and by about 0.3 e at most, in perchlorates, where our DFT code's match a calculation with all the electrons."}, "notes": ["A Bader charge is not an oxidation state: in a salt it's usually smaller, and in an alloy it also counts how the atoms share the space.", "Our own script averages the atoms' charges, and gives any maximum of the density on a bond between two like atoms of a non-metal or metalloid to those atoms.", "The remaining notes are on the crystal's structure and ground state.", "The gap in r²SCAN is typically 20 to 30% too narrow, by our tests."], "caution": "The crystal's structure or ground state is in some doubt; see the notes after the results.", "values": {"mean_charges_e": {"Ba": 1.63, "Sr": 1.61, "Si": 3.28, "O": -1.63}, "mean_basin_volumes_Å3": {"Ba": 24.8, "Sr": 16.5, "Si": 2.8, "O": 16.9}}, "structure": {"cell": {"a": 5.589, "b": 5.797, "c": 7.3, "beta": 109.53}, "sites": [["Ba", "2e", 0.1864, 0.25, 0.4212], ["Sr", "2e", 0.3058, 0.25, 0.974], ["Si", "2e", 0.7273, 0.25, 0.8012], ["O", "2e", 0.8802, 0.25, 0.0357], ["O", "2e", 0.9228, 0.25, 0.6768], ["O", "4f", 0.4606, 0.5249, 0.2514]], "relaxed_in": "r²SCAN", "starting_structure": "a calculated one, made by putting other elements into a structure from the Materials Project or the Crystallography Open Database and relaxing it with the learned potential PET-OMat"}, "ground_state": {"method": "r²SCAN", "program": "our DFT code", "energy_above_hull_meV_per_atom": 67, "magnetic_order": "none"}, "notes_on_the_results": {"notes": ["The remaining notes are on the crystal's structure and ground state.", "The crystal lies 67 meV per atom above another structure of this formula, one built by analogy with a form of SrPbSiO₄, in space group P2_12_12_1."]}, "run_times": {"this_property": ["Our DFT code, r²SCAN single point with Bader charges (14 atoms, 160 k-points): 32 s on 4 vCPUs (AMD EPYC)."]}}